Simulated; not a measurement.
{"formula": "InGaHfCl6", "space_group": "P312", "property": "effective masses", "method": {"name": "r²SCAN+rVV10 without spin–orbit coupling or phonons, as the bare bands' conductivity masses, averaged over each edge's carriers at 300 K", "program": "The DFT code and BoltzTraP2 26.3.1", "known_error": "In our tests against HSE06 with spin–orbit coupling, r²SCAN's mean masses were 8% off for the electrons of 12 semiconductors and 13% off for the holes of nine, which were mostly too light."}, "notes": ["A carrier's mass is the harmonic mean over directions.", "The distance to the next band is the least at one k-point, among the states within 0.1 eV of the edge.", "Spin–orbit coupling on its heavy atoms can change the masses markedly.", "Coordinates of k are in the reciprocal axes of the conventional cell.", "The remaining notes are on the crystal's structure and ground state.", "The gap of a halide in r²SCAN+rVV10 is typically 25 to 35% too narrow, by our tests."], "values": {"electron_mass_mₑ": 2.6, "electron_masses_by_direction_mₑ": {"in the ab plane": 5.5, "along c": 1.2}, "electron_density_of_states_mass_mₑ": 7.4, "effective_density_of_conduction_states_at_300_K_per_cm3": 5e+20, "conduction_bottom_at": "near k = (0.39, −0.17, 0.48)", "distance_to_the_next_conduction_band_eV": 0.07, "hole_mass_mₑ": 1.5, "hole_masses_by_direction_mₑ": {"in the ab plane": 1.1, "along c": 8.4}, "hole_density_of_states_mass_mₑ": 2.3, "effective_density_of_valence_states_at_300_K_per_cm3": 8.7e+19, "valence_top_at": "Γ", "distance_to_the_next_valence_band_eV": 0.36}, "structure": {"cell": {"a": 7.192, "c": 6.121}, "sites": [["In", "1a", 0, 0, 0], ["Ga", "1d", "1/3", "2/3", 0.5], ["Hf", "1f", "2/3", "1/3", 0.5], ["Cl", "6l", 0.3927, 0.0488, 0.7309]], "relaxed_in": "r²SCAN+rVV10", "starting_structure": "a calculated one from the Alexandria database"}, "ground_state": {"method": "r²SCAN+rVV10", "program": "dft", "energy_above_hull_meV_per_atom": 71, "magnetic_order": "none"}, "run_times": {"this_property": ["r²SCAN+rVV10 single point with band energies, 2 runs (9 atoms, 4×4×4 k-mesh): 8 s (bands at 1 k-point) and 10 s (bands at 37 k-points) on 4 vCPUs.", "r²SCAN+rVV10 single point with band energies, 4 runs (9 atoms, 4×4×4 k-mesh): from 8 s (bands at 223 k-points) to 12 s (bands at 320 k-points) on 16 vCPUs (AMD EPYC), summing to 39 s.", "BoltzTraP2, band interpolation and Boltzmann transport (9 atoms, 5 bands, 464 irreducible k-points): 5 s on 4 vCPUs (Intel Xeon).", "Together these used 12 vCPU-minutes."]}}